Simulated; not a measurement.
{"formula": "CaMg14ZnO16", "space_group": "Pmmm", "property": "refractive index and optical absorption", "method": {"name": "r²SCAN by independent particles, moved to HSE06's gap, without excitons, local fields, phonons or spin–orbit coupling", "program": "dft", "known_error": "In our tests on 54 crystals with direct gaps over 1.2 eV, it missed the refractive index measured below the gap by 3% on average, while Abbe numbers were about a quarter too high, and absorption near the edge was often only half the measured."}, "notes": ["The remaining notes are on the crystal's structure and ground state.", "The gap in r²SCAN is typically 20 to 30% too narrow, by our tests."], "structure": {"cell": {"a": 4.277, "b": 8.479, "c": 8.517}, "sites": [["Ca", "1a", 0, 0, 0], ["Mg", "1c", 0, 0, 0.5], ["Mg", "1g", 0, 0.5, 0.5], ["Mg", "2o", 0.5, 0.2564, 0], ["Mg", "2p", 0.5, 0.2509, 0.5], ["Mg", "2s", 0.5, 0, 0.2558], ["Mg", "2t", 0.5, 0.5, 0.2508], ["Mg", "4u", 0, 0.2537, 0.2539], ["Zn", "1e", 0, 0.5, 0], ["O", "1b", 0.5, 0, 0], ["O", "1d", 0.5, 0, 0.5], ["O", "1f", 0.5, 0.5, 0], ["O", "1h", 0.5, 0.5, 0.5], ["O", "2m", 0, 0.2627, 0], ["O", "2n", 0, 0.2518, 0.5], ["O", "2q", 0, 0, 0.2635], ["O", "2r", 0, 0.5, 0.2574], ["O", "4v", 0.5, 0.2503, 0.2496]], "relaxed_in": "r²SCAN", "starting_structure": "a calculated one from the Alexandria database"}, "values": {"refractive_index_at_long_wavelengths": 1.72, "electronic_permittivity": 2.97, "refractive_index_at_589_nm": 1.74, "refractive_index_at_589_nm_by_polarisation": {"along a": 1.75, "along b": 1.74, "along c": 1.74}, "birefringence_at_long_wavelengths": 0.008, "birefringence_at_589_nm": 0.009, "abbe_number": 61, "onset_of_direct_absorption_at_1_per_μm_eV": 6.13, "onset_above_band_gap_eV": 0.79, "onset_of_direct_absorption_at_10_per_μm_eV": 6.68, "direct_absorption_at_589_nm_per_μm": 0, "efficiency_of_an_ideal_solar_cell_0.5_μm_thick_by_direct_absorption_percent": 0.0}, "ground_state": {"method": "r²SCAN", "program": "dft", "energy_above_hull_meV_per_atom": 42, "magnetic_order": "none"}, "notes_on_the_results": {"notes": ["Every transition is moved up by 0.95 eV, which makes the least direct gap 5.98 eV, as in HSE06. The band gap in HSE06 is 5.35 eV, and without phonons nothing is absorbed between the two. The calculated cell is nearly 16 copies of a smaller one, whose bands it folds together, so the least direct gap here may be an indirect gap of that smaller cell.", "The transition across r²SCAN's least direct gap, at Γ in this cell's folded zone, is allowed: its Kane energy 2|p|²/m is 1.45 eV, as a mean over polarisations (4.4 along a, 0.00 along b and 0.00 along c).", "Some polarisation reaches 1 per μm at 6.02 eV, and at 6.18 eV all of them do, a spread of 0.16 eV. By axis, it is first reached at 6.02 eV along a, 6.18 eV along b and 6.15 eV along c.", "Up to 13 eV, the mean ε₂, smoothed by 0.1 eV, has a peak of 4.2 at 10.4 eV.", "The onsets share the error of HSE06's gap. In our tests on crystals other than halides to which it gave 4 to 6 eV, HSE06 missed 14 measured band gaps by 0.4 eV on average, nearly always too narrow, and 28 edges of absorption by as much, either way."]}, "run_times": {"this_property": ["HSE06 single point with band energies (32 atoms, 45 k-points, bands at 5 k-points): 38 s on 16 vCPUs (AMD EPYC).", "r²SCAN single point with independent-particle optics (32 atoms, 60 k-points, 30-point k-mesh for the optics, 211 bands, k·p interpolation between the k-points): 2.1 min on 4 vCPUs (AMD EPYC).", "r²SCAN single point with independent-particle optics (32 atoms, 60 k-points, 1 k-point for the optics, 57 empty bands): 31 s on 4 vCPUs (AMD EPYC).", "Together these used 21 vCPU-minutes."]}}